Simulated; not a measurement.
{"formula": "YZr2Cu", "space_group": "Immm", "property": "orbital make-up of the electronic states", "method": {"name": "r²SCAN, with Löwdin's projections of the states", "program": "our DFT code", "known_error": "In our tests on 61 crystals, our DFT code and VASP agreed within 0.05 eV on a centre and 1 point on a share nine times in ten, but another choice of orbitals often changes a share by 10 to 60% of itself, and typically moves a centre by 0.1 eV, or by 0.3 for an early metal's d and 0.7 for a metal's p."}, "notes": ["Our DFT code projects the states on free atoms' orbitals, made orthogonal by Löwdin's method, and our own script averages over energy, so counts and shares are approximate.", "A shell's centre is the mean energy of the middle 80% of its filled states, over all its element's atoms, and its marks are the means around their 10% and 90% points. Its count includes its share of the bonds, so a formally empty shell has one too.", "Energies are from the Fermi level, and states are counted down to −12 eV, or −17 for Y 4d and Zr 4d. A shell may have gaps between its marks, so its centre is a mean and needn't be a level. Weight in a distant band can pull a mark far out, and the centre too.", "Densities of states are of both spins, and are converged to about 5%, except beside narrow peaks and in dips. Those at the Fermi level are averaged over about 0.1 eV, so beside a steep edge they take in its tail.", "The rest of the states lies in shells that aren't named, such as most elements' outer s, or in no orbital, as between the atoms. Most metals' empty p shells aren't projected on, so their neighbours' counts and shares take in part of that weight.", "The d shell of Y is wide enough to take in part of the neighbours' states, so its weight in the filled states and at the Fermi level can be too high."], "structure": {"cell": {"a": 3.32, "b": 4.962, "c": 10.8}, "sites": [["Y", "2a", 0, 0, 0], ["Zr", "4j", 0.5, 0, 0.2898], ["Cu", "2c", 0.5, 0.5, 0]], "relaxed_in": "r²SCAN", "starting_structure": "a calculated one from the Alexandria database"}, "values": {"filled_shells": {"Y 4d": {"electrons_per_atom": 2.2, "centre_eV": -1.71, "lower_mark_eV": -3.7, "upper_mark_eV": -0.3}, "Zr 4d": {"electrons_per_atom": 3.1, "centre_eV": -1.33, "lower_mark_eV": -3.2, "upper_mark_eV": -0.3}, "Cu 3d": {"electrons_per_atom": 9.7, "centre_eV": -3.23, "lower_mark_eV": -3.5, "upper_mark_eV": -2.5}}, "states_at_the_fermi_level_per_eV_per_atom": 0.88, "mean_states_per_eV_per_atom_in_ranges_from_the_fermi_level": {"−1.5 to 0 eV": 0.99, "−0.3 to 0 eV": 0.92, "0 to 0.3 eV": 0.76, "0 to 1.5 eV": 1.07}, "shares_at_the_fermi_level_percent": {"Zr 4d": 60, "Y 4d": 20, "Cu 3d": 4, "the rest": 16}, "states_at_the_fermi_level_per_eV_per_atom_of_its_element": {"Y 4d": 0.68, "Zr 4d": 1.06, "Cu 3d": 0.15}}, "ground_state": {"method": "r²SCAN", "program": "our DFT code", "energy_above_hull_meV_per_atom": 80, "magnetic_order": "none"}, "notes_on_the_results": {"notes": ["Within 1.5 eV of the Fermi level the density of states, per eV and atom and averaged over about 0.1 eV, is highest (1.67) at +0.95 eV. Within 1.5 eV of the Fermi level it is lowest (0.64) at +0.45 eV."]}, "run_times": {"this_property": ["Our DFT code, r²SCAN single point with density of states (4 atoms, 11×11×11 k-mesh, 21×21×21 k-mesh for the density of states): 21 s on 16 vCPUs (Intel Xeon)."]}}